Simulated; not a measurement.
{"formula": "La3IrS2", "space_group": "I4/mmm", "property": "plasma frequency and Fermi velocity", "method": {"name": "r²SCAN+rVV10", "program": "The DFT code and BoltzTraP2 26.3.1", "known_error": "In our tests on 28 metals, its plasma frequencies missed the measured ones by 13% in the median and were mostly too high, most of all in the magnets Fe and FeSn, at 1.7 and 2.6 times the measured."}, "notes": ["BoltzTraP2 interpolated the bands from 918 irreducible k-points. The sums over the Fermi surface are at 300 K, without spin–orbit coupling. The plasma frequency is Drude's, unscreened. All electrons are taken to have one mean free path λ, which isn't calculated. Correlations that make electrons heavier are left out."], "values": {"plasma_frequency_eV": 3.84, "rms_fermi_velocity_1e5_m_per_s": 4.92, "resistivity_times_mean_free_path_1e-16_ohm_m2": 18.1, "lowest_plasma_frequency_eV": 2.84, "highest_plasma_frequency_eV": 4.25, "resistivity_times_mean_free_path_along_best_axis_1e-16_ohm_m2": 15.0, "resistivity_times_mean_free_path_along_worst_axis_1e-16_ohm_m2": 30.4}, "structure": {"cell": {"a": 4.216, "c": 17.501}, "sites": [["La", "2a", 0, 0, 0], ["La", "4e", 0, 0, 0.3412], ["Ir", "2b", 0, 0, 0.5], ["S", "4e", 0, 0, 0.1709]], "relaxed_in": "r²SCAN+rVV10", "starting_structure": "a calculated one from the Alexandria database"}, "ground_state": {"method": "r²SCAN+rVV10", "program": "dft", "energy_above_hull_meV_per_atom": 30, "magnetic_order": "none"}, "notes_on_the_results": {"notes": ["The plasma frequency is 4.25 eV in the ab plane and 2.84 along c, with a root mean square of 3.84. On their own k-mesh, these sums have 0.60 states per eV and atom at the Fermi level.", "The resistivity times λ is 15.0 × 10⁻¹⁶ Ω m² in the ab plane and 30.4 along c, with a harmonic mean of 18.1."]}, "run_times": {"this_property": ["r²SCAN+rVV10 single point with band energies (6 atoms, 400 k-points, bands at 60 k-points): 19 s on 4 vCPUs (AMD EPYC).", "r²SCAN+rVV10 single point with band energies, 6 runs (6 atoms, 400 k-points): from 8 s (bands at 157 k-points) to 18 s (bands at 918 k-points) on 16 vCPUs (AMD EPYC), summing to 78 s.", "BoltzTraP2, band interpolation and Boltzmann transport, 4 runs (6 atoms, 3 bands): from 4 s (60 irreducible k-points) to 11 s (918 irreducible k-points) on 4 vCPUs (AMD EPYC), summing to 27 s.", "Together these used 24 vCPU-minutes."]}}